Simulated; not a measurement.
{"formula": "Sr6YRh(BO3)6", "space_group": "R-3", "property": "surface energy and band edges", "of": {"face": "(3 -2 -1 2)", "termination": "O, with O at 0.33 Å, O at 0.63 Å and O at 0.71 Å beneath it as cut"}, "method": {"name": "r²SCAN on a slab, with HSE06 for the band edges that are marked so", "program": "dft", "known_error": "In our tests on ten faces, ionisation energies were on average 0.4 eV off in HSE06 and 0.8 in r²SCAN, and up to 1.1 and 1.7 too low (MgO), and seven faces' affinities 0.3 and 0.4 eV off on average, and up to 0.9 and 1.2; the surface energy is untested."}, "notes": ["The band edges are the crystal's own, and leave out the face's states in the gap.", "The cut isn't flat, but goes round some atoms.", "The cut breaks 15.3 Sr–O (2.55 to 2.87 Å), 1.5 B–O (1.39 Å), 1.5 Rh–O (2.06 Å) and 1.5 Y–O (2.27 Å) bonds per nm², for the two new faces together.", "The slab is bare and stoichiometric. A learned potential (PET-OMat) chose its cut and starting positions, from which r²SCAN relaxed it, with its middle held. A reconstruction may have been missed.", "The remaining notes are on the crystal's structure and ground state.", "In our tests on compounds of Rh, Ir, Pd, Pt or Au with oxygen or a halogen, the gap in r²SCAN was typically 30 to 50% narrower than HSE06's, which may itself be too wide."], "caution": "Some of these results are doubtful; see the notes after them.", "values": {"surface_energy_J_per_m2": 1.03, "ionisation_energy_eV": 5.32, "electron_affinity_eV": 2.53, "ionisation_energy_hse06_eV": 6.41, "electron_affinity_hse06_eV": 2.01, "gap_at_face_eV": 0.77, "filled_surface_states_above_valence_top_eV": 1.07, "empty_surface_states_below_conduction_bottom_eV": 0.95, "tensile_surface_stress_averaged_over_directions_N_per_m": 0.2, "outer_atoms_move_out_from_slab_middle_A": {"O": -2.0}}, "structure": {"cell": {"a": 12.231, "c": 9.116}, "sites": [["Sr", "18f", 0.0427, 0.4708, 0.3034], ["Y", "3a", 0, 0, 0], ["Rh", "3b", 0, 0, 0.5], ["B", "18f", 0.0562, 0.1928, 0.2408], ["O", "18f", 0.0071, 0.2631, 0.1873], ["O", "18f", 0.0322, 0.8726, 0.1534], ["O", "18f", 0.0419, 0.1631, 0.3895]], "relaxed_in": "r²SCAN", "starting_structure": "a calculated one from the Materials Cloud three-dimensional crystals database, as copied in the data set Massive Atomic Diversity", "slab": {"atoms": 192, "thickness_A": 18.0, "surface_cell": {"a": 9.32, "b": 14.45, "gamma": 103.5}}}, "ground_state": {"method": "r²SCAN", "program": "dft", "energy_above_hull_meV_per_atom": 0, "magnetic_order": "none"}, "notes_on_the_results": {"notes": ["Relaxing moves O atoms by up to 2.7 Å, so the values are of a face that has rearranged, and may no longer end as it was cut.", "The face's states suggest that broken B–O bonds are left dangling, and a face that rebonds can have a far lower energy and other band edges."]}, "run_times": {"this_property": ["The learned potential PET-OMat, first guess at the structure, which DFT may not use (32 atoms): 12 s on 4 vCPUs (AMD EPYC).", "The learned potential PET-OMat, screening and relaxations of candidate slabs, 5 runs: from 10 s (at most 128 atoms) to 21 min (at most 128 atoms, 12 faces) on 16 vCPUs (AMD EPYC), summing to 45 min.", "r²SCAN relaxation in a fixed cell, 8 runs (cell with vacuum): from 1.7 min (160 atoms, 3 k-points, 9 steps) to 4.7 min (192 atoms, 6 k-points, 10 steps) on 16 vCPUs (AMD EPYC), summing to 23 min.", "r²SCAN single point, 19 runs: from 19 s (64 atoms, 24 k-points) to 10 min (192 atoms, 32 k-points, cell with vacuum) on 16 vCPUs, summing to 38 min.", "r²SCAN single point, 2 runs (32 atoms): 20 s (30 k-points) and 23 s (36 k-points) on 4 vCPUs (AMD EPYC).", "r²SCAN single point with band energies, 4 runs (cell with vacuum): from 4.3 min (192 atoms, 6 k-points, bands at 17 k-points) to 4.6 min (192 atoms, 8 k-points, bands at 14 k-points) on 16 vCPUs (AMD EPYC), summing to 18 min.", "r²SCAN single point with band energies (32 atoms, 3×3×3 k-mesh, bands at 1 k-point): 11 s on 4 vCPUs (AMD EPYC).", "HSE06 single point with band energies (32 atoms, 3×3×3 k-mesh, bands at 2 k-points): 26 s on 16 vCPUs (AMD EPYC).", "HSE06 single point, 3 runs (cell with vacuum): from 2.5 min (128 atoms, 2 k-points) to 6.0 min (160 atoms, 2 k-points) on 16 vCPUs (AMD EPYC), summing to 14 min.", "Together these used 37 vCPU-hours.", "These runs were for 6 cuts of its faces together."]}}